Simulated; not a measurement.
{"formula": "ScPt2Si3", "space_group": "C2/m", "property": "plasma frequency and Fermi velocity", "method": {"name": "r²SCAN", "program": "The DFT code and BoltzTraP2 26.3.1", "known_error": "In our tests on 28 metals, its plasma frequencies missed the measured ones by 13% in the median and were mostly too high, most of all in the magnets Fe and FeSn, at 1.7 and 2.6 times the measured."}, "notes": ["BoltzTraP2 interpolated the bands from 2240 irreducible k-points. The sums over the Fermi surface are at 300 K, without spin–orbit coupling. The plasma frequency is Drude's, unscreened. All electrons are taken to have one mean free path λ, which isn't calculated. Correlations that make electrons heavier are left out."], "caution": "The crystal's structure or ground state is in some doubt; see the notes after the results.", "structure": {"cell": {"a": 15.241, "b": 3.903, "c": 7.2, "beta": 116.8}, "sites": [["Sc", "4i", 0.1212, 0, 0.1506], ["Pt", "4i", 0.216, 0, 0.7087], ["Pt", "4i", 0.4905, 0, 0.1814], ["Si", "4i", 0.0452, 0, 0.6773], ["Si", "4i", 0.3186, 0, 0.1057], ["Si", "4i", 0.336, 0, 0.5418]], "relaxed_in": "r²SCAN", "starting_structure": "a calculated one from the Alexandria database"}, "values": {"plasma_frequency_eV": 3.6, "rms_fermi_velocity_1e5_m_per_s": 5.89, "resistivity_times_mean_free_path_1e-16_ohm_m2": 23.6, "lowest_plasma_frequency_eV": 2.19, "highest_plasma_frequency_eV": 4.71, "resistivity_times_mean_free_path_along_best_axis_1e-16_ohm_m2": 13.9, "resistivity_times_mean_free_path_along_worst_axis_1e-16_ohm_m2": 58.3}, "ground_state": {"method": "r²SCAN", "program": "dft", "energy_above_hull_meV_per_atom": 83, "magnetic_order": "none"}, "notes_on_the_results": {"notes": ["The plasma frequency is 4.71 eV along b, 3.45 at 8° from a and 2.19 at 8° from the normal to the ab plane, with a root mean square of 3.60. On their own k-mesh, these sums have 0.23 states per eV and atom at the Fermi level.", "The resistivity times λ is 13.9 × 10⁻¹⁶ Ω m² along b, 26.3 at 8° from a and 58.3 at 8° from the normal to the ab plane, with a harmonic mean of 23.6.", "The remaining notes are on the crystal's structure and ground state.", "Another structure of this formula, one built by analogy in space group I4/mmm, lies 32 meV per atom below the crystal."]}, "run_times": {"this_property": ["r²SCAN single point with band energies, 8 runs (12 atoms, 240 k-points): from 7 s (bands at 112 k-points) to 43 s (bands at 814 k-points) on 16 vCPUs, summing to 2.7 min.", "BoltzTraP2, band interpolation and Boltzmann transport, 4 runs (12 atoms, 5 bands): from 4 s (112 irreducible k-points) to 27 s (2,240 irreducible k-points) on 4 vCPUs (AMD EPYC), summing to 41 s.", "Together these used 46 vCPU-minutes."]}}